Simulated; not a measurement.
{"formula": "K3CdB5O10", "space_group": "P2_1/c", "property": "band gap", "method": {"name": "HSE06, without phonons or spin–orbit coupling, but for the values that name the coupling", "program": "dft", "known_error": "In our tests on crystals other than halides to which it gave 4 to 6 eV, HSE06 missed 14 measured band gaps by 0.4 eV on average, nearly always too narrow, and 28 edges of absorption by as much, either way."}, "notes": ["HSE06's band edges were sought on its k-mesh, at points where the ground state's bands lie at or near their edges, and where its own levels pointed to a narrower gap. So a place that symmetry doesn't fix is usually taken from those bands, and is only rough.", "Coordinates of k are in the reciprocal axes of the conventional cell."], "values": {"band_gap_eV": 5.67, "gap_type": "indirect", "valence_top_at": "near k = (0.33, 0, −0.4)", "conduction_bottom_at": "Γ", "least_direct_gap_eV": 5.73, "least_direct_gap_at": "Γ", "band_gap_with_spin_orbit_eV": 5.67}, "structure": {"cell": {"a": 7.563, "b": 18.825, "c": 8.364, "beta": 120.75}, "sites": [["K", "4e", 0.1064, 0.0778, 0.132], ["K", "4e", 0.1334, 0.0636, 0.6959], ["K", "4e", 0.3076, 0.7471, 0.0735], ["Cd", "4e", 0.4113, 0.5891, 0.3638], ["B", "4e", 0.0251, 0.1858, 0.3461], ["B", "4e", 0.2748, 0.2178, -0.0123], ["B", "4e", 0.3558, 0.5718, 0.9839], ["B", "4e", 0.3765, 0.565, 0.7007], ["B", "4e", 0.4003, 0.1544, 0.5513], ["O", "4e", 0.07, 0.2415, 0.8836], ["O", "4e", 0.1619, 0.6667, 0.2866], ["O", "4e", 0.1802, 0.1372, 0.4466], ["O", "4e", 0.2748, 0.5462, 0.0815], ["O", "4e", 0.2811, 0.5457, 0.8017], ["O", "4e", 0.3275, 0.5279, 0.5452], ["O", "4e", 0.3057, 0.1477, 0.0033], ["O", "4e", 0.4298, 0.2319, 0.5656], ["O", "4e", 0.5024, 0.6246, 0.0487], ["O", "4e", 0.5067, 0.6226, 0.7608]], "relaxed_in": "r²SCAN", "starting_structure": "a measured one from the Crystallography Open Database"}, "ground_state": {"method": "r²SCAN", "program": "dft", "energy_above_hull_meV_per_atom": 2, "band_gap_eV": 4.5, "magnetic_order": "none"}, "notes_on_the_results": {"notes": ["Spin–orbit coupling doesn't change the gap in r²SCAN on this structure, and so is taken not to change HSE06's."]}, "run_times": {"this_property": ["HSE06 single point with band energies (76 atoms, 6 k-points, bands at 7 k-points): 2.4 min on 32 vCPUs (AMD EPYC).", "r²SCAN+SOC single point with band energies (76 atoms, 10 k-points, with a search for the band edges over many further k-points): 72 s on 16 vCPUs (AMD EPYC).", "Together these used 94 vCPU-minutes.", "Of these, the runs added for a study of the band edges with spin–orbit coupling (methods run: r²SCAN+SOC) used 19 vCPU-minutes.", "A calculation may also rest on runs that weren't added for it."]}}